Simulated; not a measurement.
{"formula": "Ca2Bi2O7", "space_group": "Imma", "property": "quasiparticle band gap", "method": {"name": "G₀W₀ from r²SCAN, without phonons or spin–orbit coupling, but for the values that name the coupling", "program": "dft", "known_error": "In our tests on nine simple compounds of Tl, Pb or Bi, G₀W₀ from r²SCAN was 0.3 eV too wide on average with spin–orbit coupling."}, "notes": ["For the gap with spin–orbit coupling, each band edge is moved as the coupling moves it in r²SCAN.", "Excitons absorb light below this gap: by some tens of meV in a covalent semiconductor, by up to several tenths of an eV in an oxide, and by 1 to 4 eV where molecular ions or separate groups, such as NO₂⁻ or VO₄³⁻, hold them.", "The DFT code gives the quasiparticle levels, and our own scripts extrapolate them in plane waves and k-points and interpolate them onto a denser mesh of k-points.", "Coordinates of k are in the reciprocal axes of the conventional cell."], "caution": "Some of these results are doubtful; see the notes after them.", "values": {"band_gap_eV": 2.16, "gap_type": "direct, or nearly so", "valence_top_at": "Γ", "conduction_bottom_at": "Γ", "least_direct_gap_eV": 2.16, "numerical_error_eV": 0.06, "quasiparticle_weight_at_valence_top": 0.73, "quasiparticle_weight_at_conduction_bottom": 0.78, "gap_between_the_same_states_in_r²SCAN_eV": 1.12, "gap_between_the_same_states_with_bare_exchange_eV": 8.2, "band_gap_with_spin_orbit_eV": 2.18, "least_direct_gap_with_spin_orbit_eV": 2.18}, "structure": {"cell": {"a": 7.655, "b": 10.629, "c": 7.642}, "sites": [["Ca", "4a", 0, 0, 0], ["Ca", "4c", 0.25, 0.25, 0.25], ["Bi", "4b", 0, 0, 0.5], ["Bi", "4d", 0.25, 0.25, 0.75], ["O", "4e", 0, 0.25, 0.8531], ["O", "8h", 0, 0.0971, 0.2641], ["O", "16j", 0.2177, 0.1182, 0.5525]], "relaxed_in": "r²SCAN", "starting_structure": "a guess, made by putting other elements into another crystal's structure, and relaxing or resizing it with learned potentials"}, "ground_state": {"method": "r²SCAN", "program": "dft", "energy_above_hull_meV_per_atom": 0, "band_gap_eV": 1.0, "band_gap_with_spin_orbit_eV": 1.04, "magnetic_order": "none"}, "notes_on_the_results": {"notes": ["Other k-points, in another valley or along a flat band, lie so near an edge in energy that whether the gap is direct is too close to tell. Taken at face value, the valence band is about as high at a point near k = (0, 0, 0.33) as at Γ.", "In r²SCAN the valence-band top is at the zone-boundary point k = (0.5, 0, 0.5), where G₀W₀'s band is too near its own top to tell which is higher.", "In r²SCAN, G₀W₀'s two edge states lie 0.11 eV farther apart than r²SCAN's own band edges.", "On 48 k-points, with the screening and the empty bands cut off at 100 eV, G₀W₀'s gap is an unconverged 1.95 eV. Extrapolating the mesh, from 16 and 48 points, changes that by +0.01 eV. Extrapolating the basis, by runs with harder PAW files and cutoffs of up to 260 eV on a coarser mesh, and by a remainder that is fitted to higher cutoffs in small cells, changes it by +0.20 eV. The numerical error is about ±0.06 eV, mostly from the basis."]}, "run_times": {"this_property": ["G₀W₀@r²SCAN quasiparticle energies with their ground state, 2 runs (22 atoms): 16 s (16 k-points, 798 bands, 100 eV screening cutoff) and 27 s (1 k-point, 3,068 bands, 260 eV screening cutoff) on 16 vCPUs (AMD EPYC).", "G₀W₀@r²SCAN quasiparticle energies with their ground state (22 atoms, 48 k-points, 798 bands, 100 eV screening cutoff): 34 s on 60 vCPUs (Intel Xeon).", "G₀W₀@r²SCAN quasiparticle energies with their ground state, 3 runs (22 atoms, 1 k-point): from 9 s (798 bands, 100 eV screening cutoff) to 27 s (1,604 bands, 165 eV screening cutoff) on 4 vCPUs (AMD EPYC), summing to 53 s.", "r²SCAN single point with band energies (22 atoms, 3×3×3 k-mesh, bands at 10 k-points): 11 s on 4 vCPUs (AMD EPYC).", "r²SCAN+SOC single point with band energies (22 atoms, 3×3×3 k-mesh, with a search for the band edges over many further k-points): 15 s on 16 vCPUs (AMD EPYC).", "Together these used 54 vCPU-minutes."]}}